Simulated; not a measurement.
{"material": "WTe₂ on Mo₀.₅W₀.₅Te₂", "family": "stacked monolayers of transition-metal dichalcogenides", "design": {"first": "Mo0.5W0.5Te2", "second": "WTe2"}, "what": "The band offsets of one monolayer on another. The barrier for an electron is the second sheet's conduction edge less the first's, and for a hole the first's valence edge less the second's. Where a sheet's two faces are of different elements, the one named last faces the other sheet. A polar sheet's free structure may be given either way up. No sheet's stability was tested. Structures are Cartesian, in Å.", "method": "Each free sheet is relaxed in r²SCAN+rVV10 within its structure type, after a rough relaxation in PBEsol. Its band edges against the vacuum are HSE06's, with r²SCAN's shift by spin–orbit coupling. A slightly strained common cell, relaxed in r²SCAN+rVV10, adds the dipole that joining makes. It stands for a twisted or incommensurate stack, on which the spacing and binding depend. The sheets' mixing of states and screening of each other are left out, as are excitons, and an alloy is one ordered cell. All is in VASP, without spin polarisation.", "check_against_measurements": {"summary": "Five measured barriers for electrons, all between dichalcogenides of Mo, W or Pt, were missed by 0.07 eV on average, and the difference between two that share a sheet by 0.13 eV, against 0.29 for predicting no change. Three are differences of excitons' energies that neglect their binding, so are probably too small (Baranowski 2017, Catanzaro 2023, Zhao 2024), one is converted from a valence offset (Li 2021, with Goryca 2019's gaps), and the only one from tunnelling spectra was missed by 0.26 eV (Zhang 2025). No polar sheet, no sheet of Zr, Hf or Pd, and no gap or binding energy was checked.", "properties": {"barrier for electrons": {"bar": "missed, with only five measured junctions and four independent changes, where it asks for six of each (their error in a change was 0.13 eV, against 0.29 for predicting none)", "least_change_taken_as_resolved": "0.3 eV"}}, "failed": {"barrier for holes": "an error in a change of 1.12 eV, against a bar of 0.35 and 1.07 for predicting no change, mostly through three doubtful measurements among nine"}}, "warnings": ["This is the prismatic form of WTe₂. The monolayer that is grown has the distorted 1T′ structure instead, with a far smaller gap (Tang et al., arXiv:1703.03151).", "The telluride alloy is in its prismatic form. Grown crystals with over about 8% of W are distorted semimetals instead (Rhodes et al., arXiv:1610.02480)."], "caution": "Some of these results are doubtful; see the notes after them.", "first": {"name": "Mo0.5W0.5Te2", "formula": "MoWTe4", "structure_type": "trigonal prisms, with the metals ordered in a 2×2 cell", "edges_against_the_facing_vacuum_eV": {"r2SCAN": {"valence": -4.936, "conduction": -3.776}, "HSE06": {"valence": -5.115, "conduction": -3.632}, "HSE06_with_spin_orbit_shift": {"valence": -4.917, "conduction": -3.631}}, "edges_in_this_cell's_zone": ["K", "K"], "gap_eV": 1.286, "least_direct_gap_eV": 1.286, "vacuum_rise_from_far_to_facing_side_eV": 0.0, "before_relaxing": {"symbols": ["Te", "Mo", "Te", "Te", "Mo", "Te", "Te", "W", "Te", "Te", "W", "Te"], "cell": [[7.1788, 0.0, 0.0], [-3.5894, 6.217023, 0.0], [0.0, 0.0, 17.58497]], "positions": [[0.0, 2.072341, 7.0], [0.0, 0.0, 8.792485], [0.0, 2.072341, 10.58497], [-1.7947, 5.180853, 7.0], [-1.7947, 3.108512, 8.792485], [-1.7947, 5.180853, 10.58497], [3.5894, 2.072341, 7.0], [3.5894, 0.0, 8.792485], [3.5894, 2.072341, 10.58497], [1.7947, 5.180853, 7.0], [1.7947, 3.108512, 8.792485], [1.7947, 5.180853, 10.58497]]}, "relaxed": {"symbols": ["Te", "Mo", "Te", "Te", "Mo", "Te", "Te", "W", "Te", "Te", "W", "Te"], "cell": [[7.086138, -5.8e-05, 0.0], [-3.543119, 6.136863, 0.0], [0.0, 0.0, 17.595592]], "positions": [[-0.000896, 2.045103, 7.0], [0.002971, 0.001715, 8.797796], [-0.000896, 2.045103, 10.595592], [-1.772456, 5.113535, 7.0], [-1.768588, 3.070147, 8.797796], [-1.772456, 5.113535, 10.595592], [3.544124, 2.046201, 7.002349], [-0.003405, 6.134897, 8.797796], [3.544124, 2.046201, 10.593243], [1.772564, 5.114632, 7.002349], [1.768154, 3.066465, 8.797796], [1.772564, 5.114632, 10.593243]]}}, "second": {"name": "WTe2", "formula": "WTe2", "structure_type": "trigonal prisms, like MoS₂", "edges_against_the_facing_vacuum_eV": {"r2SCAN": {"valence": -4.834, "conduction": -3.668}, "HSE06": {"valence": -4.999, "conduction": -3.532}, "HSE06_with_spin_orbit_shift": {"valence": -4.718, "conduction": -3.578}}, "edges_in_this_cell's_zone": ["K", "K"], "gap_eV": 1.139, "least_direct_gap_eV": 1.139, "vacuum_rise_from_far_to_facing_side_eV": -0.0, "before_relaxing": {"symbols": ["Te", "W", "Te"], "cell": [[3.6025, 0.0, 0.0], [-1.80125, 3.119857, 0.0], [0.0, 0.0, 17.598054]], "positions": [[-0.0, 2.079904, 7.0], [0.0, 0.0, 8.799027], [-0.0, 2.079904, 10.598054]]}, "relaxed": {"symbols": ["Te", "W", "Te"], "cell": [[3.541878, 0.0, 0.0], [-1.770939, 3.067357, 0.0], [0.0, 0.0, 17.598324]], "positions": [[-0.0, 2.044904, 7.0], [-0.0, 0.0, 8.799162], [-0.0, 2.044904, 10.598324]]}}, "alignment": "type II, with electrons in Mo₀.₅W₀.₅Te₂ and holes in WTe₂, 1.12 eV apart", "barriers_from_first_into_second_eV": {"electron": 0.017, "hole": -0.164}, "stack": {"principal_strains": [[0.0204, 0.0204], [-0.0193, -0.0193]], "spacing_A": 3.907, "rigid_binding_meV_per_A2": 17.21, "rise_of_second_sheet_by_the_dipole_eV": -0.035, "before_relaxing": {"symbols": ["Te", "Mo", "Te", "Te", "Mo", "Te", "Te", "W", "Te", "Te", "W", "Te", "Te", "Mo", "Te", "Te", "Mo", "Te", "Te", "W", "Te", "Te", "W", "Te", "Te", "Mo", "Te", "Te", "Mo", "Te", "Te", "W", "Te", "Te", "W", "Te", "Te", "W", "Te", "Te", "W", "Te", "Te", "W", "Te", "Te", "W", "Te", "Te", "W", "Te", "Te", "W", "Te", "Te", "W", "Te", "Te", "W", "Te", "Te", "W", "Te", "Te", "W", "Te", "Te", "W", "Te", "Te", "W", "Te", "Te", "W", "Te"], "cell": [[12.524509, 0.0, 0.0], [-6.262169, 10.846494, 0.0], [0.0, 0.0, 24.775916]], "positions": [[2.086956, 7.231893, 7.0], [0.001807, 7.227964, 8.797796], [2.086956, 7.231893, 10.595592], [5.218098, 9.039643, 7.0], [3.132949, 9.035713, 8.797796], [5.218098, 9.039643, 10.595592], [2.088078, 3.614404, 7.002349], [6.260335, 7.23442, 8.797796], [2.088078, 3.614404, 10.593243], [5.219219, 5.422154, 7.002349], [3.129193, 5.426671, 8.797796], [5.219219, 5.422154, 10.593243], [2.086899, 0.000897, 7.0], [-6.260419, 10.843462, 8.797796], [2.086899, 0.000897, 10.595592], [5.218041, 1.808647, 7.0], [3.132892, 1.804717, 8.797796], [5.218041, 1.808647, 10.595592], [-4.174148, 7.229902, 7.002349], [6.260278, 0.003424, 8.797796], [-4.174148, 7.229902, 10.593243], [-1.043007, 9.037652, 7.002349], [-3.133033, 9.042169, 8.797796], [-1.043007, 9.037652, 10.593243], [8.349182, 3.616395, 7.0], [6.264033, 3.612466, 8.797796], [8.349182, 3.616395, 10.595592], [-1.044184, 5.424145, 7.0], [-3.129334, 5.420215, 8.797796], [-1.044184, 5.424145, 10.595592], [2.088135, 10.8454, 7.002349], [-0.001948, 3.618922, 8.797796], [2.088135, 10.8454, 10.593243], [-1.043064, 1.806656, 7.002349], [9.391419, 1.811173, 8.797796], [-1.043064, 1.806656, 10.593243], [7.05401, 5.732305, 17.775916], [7.535737, 7.679111, 15.976754], [7.05401, 5.732305, 14.177592], [8.017408, 2.394922, 17.775916], [8.499135, 4.341728, 15.976754], [8.017408, 2.394922, 14.177592], [2.718636, 9.904034, 17.775916], [9.462532, 1.004346, 15.976754], [2.718636, 9.904034, 14.177592], [3.682034, 6.566651, 17.775916], [4.163761, 8.513457, 15.976754], [3.682034, 6.566651, 14.177592], [4.645431, 3.229268, 17.775916], [5.127158, 5.176074, 15.976754], [4.645431, 3.229268, 14.177592], [-0.65334, 10.738379, 17.775916], [6.090556, 1.838691, 15.976754], [-0.65334, 10.738379, 14.177592], [0.310057, 7.400997, 17.775916], [0.791784, 9.347803, 15.976754], [0.310057, 7.400997, 14.177592], [1.273455, 4.063614, 17.775916], [1.755182, 6.01042, 15.976754], [1.273455, 4.063614, 14.177592], [2.236852, 0.726231, 17.775916], [2.718579, 2.673037, 15.976754], [2.236852, 0.726231, 14.177592], [-3.061919, 8.235342, 17.775916], [-2.580192, 10.182148, 15.976754], [-3.061919, 8.235342, 14.177592], [-2.098522, 4.89796, 17.775916], [-1.616795, 6.844766, 15.976754], [-2.098522, 4.89796, 14.177592], [11.389384, 1.560577, 17.775916], [-0.653397, 3.507383, 15.976754], [11.389384, 1.560577, 14.177592], [6.090613, 9.069688, 17.775916], [0.31, 0.17, 15.976754], [6.090613, 9.069688, 14.177592]]}, "relaxed": {"symbols": ["Te", "Mo", "Te", "Te", "Mo", "Te", "Te", "W", "Te", "Te", "W", "Te", "Te", "Mo", "Te", "Te", "Mo", "Te", "Te", "W", "Te", "Te", "W", "Te", "Te", "Mo", "Te", "Te", "Mo", "Te", "Te", "W", "Te", "Te", "W", "Te", "Te", "W", "Te", "Te", "W", "Te", "Te", "W", "Te", "Te", "W", "Te", "Te", "W", "Te", "Te", "W", "Te", "Te", "W", "Te", "Te", "W", "Te", "Te", "W", "Te", "Te", "W", "Te", "Te", "W", "Te", "Te", "W", "Te", "Te", "W", "Te"], "cell": [[12.524509, 0.0, 0.0], [-6.262169, 10.846494, 0.0], [0.0, 0.0, 25.108563]], "positions": [[2.088011, 7.230301, 7.00043], [0.002944, 7.22742, 8.772521], [2.08674, 7.231033, 10.55105], [5.219013, 9.038501, 7.000102], [3.132167, 9.035048, 8.772624], [5.213427, 9.037979, 10.545438], [2.08755, 3.61589, 7.003504], [6.259198, 7.235004, 8.775103], [2.091634, 3.613625, 10.542799], [5.218236, 5.423464, 7.003936], [3.129247, 5.428042, 8.775512], [5.217564, 5.422767, 10.549083], [2.087334, -0.000487, 7.0], [6.264112, 10.841663, 8.771928], [2.087144, -0.005434, 10.544019], [5.218893, 1.807173, 7.00046], [3.1344, 1.802685, 8.772805], [5.220498, 1.804771, 10.550773], [8.349654, 7.230835, 7.003707], [6.259058, 0.00436, 8.774538], [8.348632, 7.230329, 10.547287], [-1.043675, 9.039187, 7.00379], [-3.133739, 9.041805, 8.77375], [-1.043576, 9.037823, 10.548238], [8.350064, 3.615238, 7.000332], [6.264653, 3.611719, 8.774497], [8.351346, 3.619402, 10.549347], [-1.043577, 5.422654, 7.000216], [9.396204, 5.419813, 8.773558], [-1.039813, 5.425616, 10.548305], [2.087151, 10.846859, 7.003566], [-0.001586, 3.620863, 8.773347], [2.084318, 10.849563, 10.54479], [11.480882, 1.807696, 7.002995], [9.390152, 1.813786, 8.773746], [11.481598, 1.810048, 10.537092], [7.053628, 5.732195, 18.107597], [7.537212, 7.67798, 16.281505], [7.054304, 5.731401, 14.449939], [8.016974, 2.394937, 18.107461], [8.497877, 4.340721, 16.281077], [8.016023, 2.391725, 14.452764], [2.718966, 9.903709, 18.107542], [9.461479, 1.003403, 16.282957], [2.721838, 9.900401, 14.454009], [3.681934, 6.566766, 18.107448], [4.165266, 8.512142, 16.281077], [3.683729, 6.56633, 14.450069], [4.645525, 3.229332, 18.107351], [5.127593, 5.176916, 16.280946], [4.644425, 3.232147, 14.451023], [-0.653436, 10.738651, 18.106937], [6.089861, 1.838762, 16.280055], [-0.652692, 10.739837, 14.449873], [0.309914, 7.400953, 18.106849], [0.791708, 9.347729, 16.279397], [0.308933, 7.400303, 14.449668], [1.273438, 4.063964, 18.107935], [1.755466, 6.011188, 16.28062], [1.269663, 4.066028, 14.456142], [2.237026, 0.725999, 18.107823], [2.718363, 2.67565, 16.282702], [2.237726, 0.731101, 14.458286], [-3.061531, 8.235113, 18.107226], [-2.579281, 10.182588, 16.28065], [-3.060912, 8.237004, 14.451164], [-2.098707, 4.897833, 18.107485], [-1.61723, 6.84461, 16.279377], [-2.102726, 4.895454, 14.453676], [11.38905, 1.560423, 18.108563], [-0.654844, 3.507631, 16.283343], [11.388441, 1.558584, 14.462339], [6.090707, 9.069758, 18.107802], [0.310643, 0.169979, 16.283754], [6.095662, 9.0695, 14.456653]]}}, "notes_on_the_results": {"warnings": ["One barrier is too near zero for this method to settle the type of alignment."]}, "run_times": ["r²SCAN+rVV10 relaxation of a free sheet in VASP, on 5×5 k-points (12 atoms): 1,898 s on 16 vCPUs (Intel Xeon).", "r²SCAN and HSE06 bands of a free sheet in VASP, on 6×6 k-points (12 atoms): 557 s on 60 vCPUs (Intel Xeon).", "r²SCAN bands of a free sheet with spin–orbit coupling in VASP, on 6×6 k-points (12 atoms): 683 s on 60 vCPUs (Intel Xeon).", "r²SCAN+rVV10 relaxation of a free sheet in VASP, on 9×9 k-points (3 atoms): 290 s on 16 vCPUs (Intel Xeon).", "r²SCAN and HSE06 bands of a free sheet in VASP, on 18×18 k-points (3 atoms): 364 s on 16 vCPUs (AMD EPYC).", "r²SCAN bands of a free sheet with spin–orbit coupling in VASP, on 36×36 k-points (3 atoms): 452 s on 16 vCPUs (AMD EPYC).", "r²SCAN+rVV10 search for the stack's spacing in VASP, on 2×2 k-points (75 atoms): 2,410 s on 60 vCPUs (Intel Xeon).", "r²SCAN+rVV10 relaxation of the stack in VASP, on 2×2 k-points (75 atoms): 1,212 s on 60 vCPUs (Intel Xeon).", "r²SCAN+rVV10 energy and dipole of the stack in VASP, on 2×2 k-points (75 atoms): 1,016 s on 60 vCPUs (AMD EPYC).", "r²SCAN+rVV10 energy and dipole of the stack's lower sheet in VASP, on 2×2 k-points (36 atoms): 418 s on 60 vCPUs (Intel Xeon).", "r²SCAN+rVV10 energy and dipole of the stack's upper sheet in VASP, on 2×2 k-points (39 atoms): 390 s on 60 vCPUs (Intel Xeon)."]}